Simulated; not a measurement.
{"title": "A matched pair for the selective deposition of HfO₂: Hf(NMe₂)₄, with SiMe₂(nBu)(NMe₂) as the inhibitor, on Ru(0001) and on HfO₂", "precursor": "Hf(NMe₂)₄ [tetrakis(dimethylamido)hafnium]", "inhibitor": "SiMe₂(nBu)(NMe₂) [butyl(dimethylamino)dimethylsilane]", "co-reactant": "H₂O [water]", "series": ["Selective deposition: Hf(NMe₂)₄ [tetrakis(dimethylamido)hafnium], after each inhibitor, on two surfaces. The first is bare Ru(0001), and the second is amorphous HfO₂ with 6.7 OH per nm²"], "method": "Plane-wave PAW DFT, on periodic slabs. Learned potentials quenched any glass and proposed the poses and paths, and r²SCAN+rVV10 refined the lowest, so it gives the structures, bond lengths and charges. The other functionals' energies are single points on those structures, with hybrids only where the slab has a gap. A lower pose or path may exist, and only a few sorts of first reaction were searched. On a layer those were up to three sorts at what is left of the surface, and one attack on the inhibitor.", "known_errors": "Such calculations failed our test of whether they predict a measured selectivity. A kinetic rule, which we fixed beforehand, turned their energies into a call of growth on one surface, on the other, or with no selectivity. It was right for 22 of 50 published cases (44%), where always saying “no selectivity” is right for 25. Of the 25 selective cases it got 6 and had 3 backwards, and it called 9 of the other 25 selective. Where all the functionals agreed it was right for 19 of 38. On 24 further cases it got 11, as does that same guess. This tests the slabs, the energies and that rule together, and says nothing of any one energy's accuracy. The simpler comparisons of rates that are given here weren't tested themselves, and neither they nor the methods' agreement should be read as a forecast of whether or where a film grows. Each surface is one small, ideal patch, which is taken to stay as it is. A rate is that of the most reactive site that was found, however scarce, so a face with few such sites can seem as reactive as one with many. Steps, grain boundaries, dirt, later reactions, the precursor's decomposition in the gas and the growth of nuclei are left out, so a ratio of first steps' rates isn't a film's selectivity. This method's transition states missed our check against measurements: r²SCAN+rVV10 put 18 of 19, mostly of small molecules on silicon and metals, lower against the gas than experiments do, and was off by 0.38 eV on average (76% of their mean size, or 3.7 decades in a rate at 250 °C), and rev-vdW-DF2 by 0.30 eV (59%). A second check judged r²SCAN+rVV10's mean errors by pass marks that we fixed beforehand. Its measurements are mostly of small molecules, and its desorptions mostly of weakly bound ones, near 200 K. The 55 free-energy barriers to desorption from metals were 22% off, mostly too high, which passes, but is no better than guessing one value for all (rev-vdW-DF2 was 30% off, mostly too low, and misses). Without Au and Ag r²SCAN+rVV10's error is 32%, which would miss. The 31 on bare oxides and graphite were 18% off, which passes (rev-vdW-DF2 was 29% off, and misses). The 20 prefactors of desorption were 1.5 decades off, mostly too high, which only just passes, but is no better than guessing one value for all. The 16 free-energy barriers to a first reaction on metals were 26% off, mostly too low, which misses (rev-vdW-DF2 was 26% off, mostly too low, and misses). The 14 free-energy barriers to a layer's decomposition on metals were 51% off, mostly too high, which misses, and is no better than guessing one value for all (rev-vdW-DF2 was 50% off, and misses). The worst was four times too high, in a perfect layer that left its fragments no free site, and 3 more layers gave no value. The 10 chances that a precursor reacts at a collision were 4.2 decades off, too high in 8, which misses, and is no better than guessing one value for all (rev-vdW-DF2 was 4.0 decades off, too high in 8, and misses). About half of those references are our estimates from the dose that saturates a face, whereas the calculation is for its best site. The 12 chances that H₂ or CH₄ reacts at a collision with a metal were 1.6 decades off, too high in 12, which passes (rev-vdW-DF2 was 1.0 decades off, too high in 10, and passes). The 43 full layers' densities were 27% off, which misses. On metals the outcome was right for 42 of 43 molecules that react on heating, and 18 of 27 that leave whole, which misses. Another 5 of its slowest cases hadn't ended. No rate was checked for a precursor of Mo, Ru or Hf, on a native oxide, or for any precursor on a layer.", "definitions": "Energies are electronic ones, in eV, with no zero-point term. A binding energy, a top and a reaction energy count from the surface and the molecule apart, and are negative where they lie lower. A reaction's top is its highest saddle, or what stands in for one, and its products may lie higher still. Its barrier is that top above the whole molecule's bound state, as it's given. No barrier was searched between that state and the gas or a path's start, so the desorption barrier is taken as the binding's size. A reaction's values are those of the site where its path was followed, and its product may lie lower at another. A table of the fastest reaction's rates takes each method's own fastest at each temperature. But on a layer each reaction's way in from the gas was followed too, and gives the top where it's the harder step. A layer's loss counts from the intact layer, with any co-reactant apart. It's that of one of the better-held molecules, so a weaker one may go sooner, and the last ones later. A method that has no value for it is given r²SCAN+rVV10's in the fates. Those and the uptakes are a freshly dosed layer's, before any co-reactant. A star marks what is bound to the surface, and ·H a molecule or ligand that has taken up a hydrogen.", "rates": {"about": "Rates are by transition-state theory, from each named method's energies on r²SCAN+rVV10's structures, with a value for each temperature. The spread is the range of the methods' logarithms. rev-vdW-DF2 and optB88-vdW are close kin, so their agreement shows little. Gases are ideal, with their translation, rigid rotation, symmetry number and spin. Calculated vibrations are r²SCAN+rVV10's harmonic ones, of the whole molecule and of the surface's light atoms that it engages. A small imaginary one counts as real, and any under 50 cm⁻¹ is raised to that. Estimated vibrations come from a rule of ours, which turns a gas's rigid motions into soft vibrations and is fitted to calculated ones, so their prefactors are only typical ones. On 919 calculated states, most of them outside that fit, it misses the free energy's thermal part by 12% on average (about 13-fold in a rate at 280 °C), and by far more with bulky ligands, so it's shifted to match a like calculated state where there is one. For a bulky precursor that is bonded or reacting on an insulator's layer, that shift instead comes from fits of ours to how tightly its structure is held, made on about 4,000 calculated states. With each face left out in turn, they miss those states' thermal part by 5% on average (about threefold in a rate at 250 °C). They're less sure in the most crowded states, and at a top that is no saddle. On a conductor's layer the same fits are used, and are less sure, since they were made on insulators. They're corrected there by half of their mean miss on the clean face, for that precursor or else for others. Every site is taken to cover 0.2 nm², to match the calculated one, to ignore its neighbours and to trap each molecule that strikes it while it's empty. Desorption follows from that by detailed balance. “At once” marks a constant over kT/h, about 10¹³ s⁻¹, where this theory fails and no spread is given. A reaction's rate is how fast an unreacted site is converted for good, if that were its only reaction. A product can fall back until its by-product leaves, or until a further step uses it up, which is assumed to take a second. Only the time that a site spends unreacted is counted, so a rate can exceed that step's. A reaction with no barrier, whose product lies below the bound molecule, is taken straight from the gas, with no wait as that molecule, so its rate is an upper limit. A layer's group that leaves as a molecule counts as lost only once it's in the gas. An H atom that splits off an arriving molecule on a metal is assumed not to return. The rate includes the wait for a molecule, so it can't exceed the collisions, and methods that all reach that limit may still differ on the barrier. Tunnelling, other conformers and a weakly bound molecule's free gliding are left out, so the spread isn't the whole error. These are single steps on an ideal face, and not rates of growth.", "celsius": [150, 250, 350], "pressures_Pa": {"precursor": 10, "inhibitor": 100, "co-reactant": 100}}, "surfaces": {"Ru(0001)": {"is": "bare Ru(0001)", "work_function_eV": {"r²SCAN+rVV10": 5.15}}, "HfO₂": {"is": "amorphous HfO₂ with 6.7 OH per nm²", "note": "This is one patch of 1.2 nm² of one glass, whose sites differ from each other and from other patches'.", "slab's_band_edges_from_the_vacuum_eV": {"r²SCAN+rVV10": {"highest_filled": -5.69, "lowest_empty": -1.4}, "HSE06-D3(BJ)": {"highest_filled": -6.39, "lowest_empty": -1.07}}}}, "precursor_on_the_clean_surfaces": {"Ru(0001)": {"cell": "1.01 nm², 64 atoms before the gas, 3×3 k-points and 510 eV", "doubts": ["Some of these results are doubtful; see the notes after them."], "whole_molecule": {"held_by": "3 bonds between its Hf and the face's Ru and 3 bonds between its N and the face's Ru", "shortest_distances_Å": {"its Hf to the face's Ru": 2.85, "its N to the face's Ru": 2.22}, "its_most_stretched_bond": "Hf–N, by 5%", "bader_charge_of_the_bound_molecule_e": 0.01, "binding_energy_eV": {"r²SCAN+rVV10": -4.0, "rev-vdW-DF2": -3.24, "optB88-vdW": -3.21, "spread": "0.79 eV (20%)"}, "vibrations": "calculated", "desorption": {"log10_rate_constant_per_second": {"r²SCAN+rVV10": [-23.9, -14.8, -8.6], "rev-vdW-DF2": [-14.8, -7.4, -2.5], "optB88-vdW": [-14.5, -7.2, -2.3], "spread": [9.4, 7.6, 6.3]}}}, "fastest_reaction_by_r²SCAN+rVV10_at_250_C": {"equation": "Hf(NMe₂)₄ → C₈H₂₃HfN₄* + H*, by C–H scission", "doubts": ["Some of these results are doubtful; see the notes after them."], "sort": "scission of one of its C–H bonds", "lengths_at_its_top_Å": {"C–H, parting": 1.52}, "bader_charge_of_the_gas's_atoms_at_its_end_e": -0.48, "barrier_eV": {"r²SCAN+rVV10": 0.43, "rev-vdW-DF2": 0.4, "optB88-vdW": 0.49, "spread": "0.09 eV (21%)"}, "reaction_energy_eV": {"r²SCAN+rVV10": -4.51, "rev-vdW-DF2": -3.7, "optB88-vdW": -3.55, "spread": "0.96 eV (21%)"}, "vibrations": "calculated", "notes_on_the_results": {"doubts": ["On its path the molecule comes near its periodic image, so the values include that contact."]}}, "log10_rate_of_the_fastest_reaction_per_site_per_second": {"r²SCAN+rVV10": [4.1, 4.1, 4.0], "rev-vdW-DF2": [4.1, 4.1, 4.0], "optB88-vdW": [4.1, 4.1, 4.0], "spread": [0.0, 0.0, 0.0]}, "other_reactions": [{"equation": "Hf(NMe₂)₄ → Hf(NMe₂)₃* + NMe₂*", "doubts": ["Some of these results are doubtful; see the notes after them."], "r²SCAN+rVV10": {"reaction_energy_eV": -3.94}, "notes_on_the_results": {"doubts": ["At 250 °C its product mostly falls back.", "On its path the molecule comes near its periodic image, so the values include that contact."]}}], "notes_on_the_results": {"doubts": ["The bound molecule comes within 2.8 Å of its periodic image, so its energy includes that contact."]}}, "HfO₂": {"cell": "1.19 nm², 105 atoms before the gas, 1×1 k-points and 540 eV", "doubts": ["Some of these results are doubtful; see the notes after them."], "whole_molecule": {"held_by": "1 bond between its Hf and the face's O, 1 bond between its N and the face's Hf and 1 hydrogen bond between its N and the face's H", "shortest_distances_Å": {"its Hf to the face's O": 2.13, "its N to the face's Hf": 2.33, "its N to the face's H": 1.88}, "its_most_stretched_bond": "Hf–N, by 11%", "bader_charge_of_the_bound_molecule_e": 0.07, "binding_energy_eV": {"r²SCAN+rVV10": -2.19, "rev-vdW-DF2": -1.83, "optB88-vdW": -2.14, "HSE06-D3(BJ)": -2.18, "ωB97M-V": -2.24, "spread": "0.41 eV (19%)"}, "vibrations": "calculated", "desorption": {"log10_rate_constant_per_second": {"r²SCAN+rVV10": [-2.5, 2.2, 5.5], "rev-vdW-DF2": [1.7, 5.7, 8.3], "optB88-vdW": [-1.9, 2.7, 5.9], "HSE06-D3(BJ)": [-2.4, 2.3, 5.5], "ωB97M-V": [-3.2, 1.7, 5.0], "spread": [4.9, 4.0, 3.3]}}}, "fastest_reaction_by_r²SCAN+rVV10_at_250_C": {"equation": "O–H* + Hf(NMe₂)₄ → O–Hf(NMe₂)₃* + HNMe₂", "doubts": ["Some of these results are doubtful; see the notes after them."], "sort": "exchange of its NMe₂ with the face's O–H", "lengths_at_its_top_Å": {"O–H, parting": 1.1, "H–N, forming": 1.5, "Hf–O, forming": 2.56}, "barrier_eV": {"r²SCAN+rVV10": 0.13, "rev-vdW-DF2": 0.16, "optB88-vdW": 0.12, "HSE06-D3(BJ)": 0.13, "ωB97M-V": 0.11, "spread": "0.05 eV (38%)"}, "desorption_barrier_of_the_by_product_eV": {"r²SCAN+rVV10": 1.08, "rev-vdW-DF2": 0.94, "optB88-vdW": 1.08, "HSE06-D3(BJ)": 0.92, "ωB97M-V": 1.17, "spread": "0.25 eV (23%)"}, "vibrations": "calculated and estimated", "notes_on_the_results": {"doubts": ["Another proposed path, which might be lower, came to nothing in DFT."]}}, "log10_rate_of_the_fastest_reaction_per_site_per_second": {"r²SCAN+rVV10": [4.1, 4.1, 4.0], "rev-vdW-DF2": [4.1, 4.1, 3.9], "optB88-vdW": [4.1, 4.1, 4.0], "HSE06-D3(BJ)": [4.1, 4.1, 4.0], "ωB97M-V": [4.1, 4.1, 4.0], "spread": [0.0, 0.0, 0.1]}, "other_reactions": [{"equation": "Hf(NMe₂)₄ → HfC₈H₂₄N₄(H)*, with what it took from the face in brackets", "no_result": "DFT followed it, but its top, its product or its rate was unsound, so its values are left out. As calculated it wasn't clearly faster than those that are given, though it might be."}, {"equation": "Hf(NMe₂)₄ → Hf(NMe₂)₃* + NMe₂*", "no_result": "DFT followed it, but its top, its product or its rate was unsound, so its values are left out. As calculated it wasn't clearly faster than those that are given, though it might be."}], "notes_on_the_results": {"doubts": ["The face has rearranged under the bound molecule, in that 1 of its Hf–O bonds parted. The binding includes that, and no barrier to it was searched for."]}}}, "inhibitor_on_the_clean_surfaces": {"Ru(0001)": {"cell": "1.01 nm², 64 atoms before the gas, 3×3 k-points and 510 eV", "doubts": ["Some of these results are doubtful; see the notes after them."], "whole_molecule": {"held_by": "1 bond between its N and the face's Ru", "shortest_distances_Å": {"its N to the face's Ru": 2.33}, "its_most_stretched_bond": "Si–N, by 5%", "bader_charge_of_the_bound_molecule_e": -0.02, "binding_energy_eV": {"r²SCAN+rVV10": -1.82, "rev-vdW-DF2": -1.41, "optB88-vdW": -1.52, "spread": "0.41 eV (23%)"}, "vibrations": "calculated", "desorption": {"log10_prefactor_per_second_at_250_C": 20.2, "log10_rate_constant_per_second": {"r²SCAN+rVV10": [-1.5, 2.7, 5.5], "rev-vdW-DF2": [3.5, 6.7, 8.9], "optB88-vdW": [2.1, 5.6, 7.9], "spread": [5.0, 4.0, 3.4]}}}, "fastest_reaction_by_r²SCAN+rVV10_at_250_C": {"equation": "SiMe₂(nBu)(NMe₂) → C₈H₂₀NSi* + H*, by C–H scission", "doubts": ["Some of these results are doubtful; see the notes after them."], "sort": "scission of one of its C–H bonds", "lengths_at_its_top_Å": {"C–H, parting": 1.45}, "bader_charge_of_the_gas's_atoms_at_its_end_e": -0.64, "barrier_eV": {"r²SCAN+rVV10": 0.28, "rev-vdW-DF2": 0.32, "optB88-vdW": 0.45, "spread": "0.17 eV (61%)"}, "vibrations": "calculated", "log10_prefactor_per_second_at_250_C": 12.2, "notes_on_the_results": {"doubts": ["On its path the molecule comes near its periodic image, so the values include that contact.", "Its reaction energy is that of a lower form of the product, to which no way was calculated."]}}, "log10_rate_of_the_fastest_reaction_per_site_per_second": {"r²SCAN+rVV10": [5.3, 5.3, 5.2], "rev-vdW-DF2": [5.3, 5.3, 5.2], "optB88-vdW": [5.3, 5.3, 5.2], "spread": [0.0, 0.0, 0.0]}, "other_reactions": [{"equation": "SiMe₂(nBu)(NMe₂) → SiMe₂(nBu)* + NMe₂*", "doubts": ["Some of these results are doubtful; see the notes after them."], "notes_on_the_results": {"doubts": ["Another proposed path, which might be lower, came to nothing in DFT.", "On its path the molecule comes near its periodic image, so the values include that contact.", "Its reaction energy is that of a lower form of the product, to which no way was calculated."]}}], "notes_on_the_results": {"doubts": ["The bound molecule comes within 2.3 Å of its periodic image, so its energy includes that contact."]}}, "HfO₂": {"cell": "1.19 nm², 105 atoms before the gas, 1×1 k-points and 540 eV", "doubts": ["Some of these results are doubtful; see the notes after them."], "whole_molecule": {"held_by": "1 bond between its N and the face's Hf", "shortest_distances_Å": {"its N to the face's Hf": 2.69}, "its_most_stretched_bond": "Si–N, by 5%", "bader_charge_of_the_bound_molecule_e": 0.02, "binding_energy_eV": {"r²SCAN+rVV10": -1.42, "rev-vdW-DF2": -1.1, "optB88-vdW": -1.5, "HSE06-D3(BJ)": -1.59, "ωB97M-V": -1.61, "spread": "0.51 eV (36%)"}, "vibrations": "calculated", "desorption": {"log10_prefactor_per_second_at_250_C": 20.4, "log10_rate_constant_per_second": {"r²SCAN+rVV10": [5.1, 8.0, 10.0], "rev-vdW-DF2": [8.9, 11.1, 12.6], "optB88-vdW": [4.1, 7.2, 9.3], "HSE06-D3(BJ)": [3.1, 6.4, 8.6], "ωB97M-V": [2.8, 6.2, 8.4], "spread": [6.1, 4.9, 4.2]}}}, "fastest_reaction_by_r²SCAN+rVV10_at_250_C": {"equation": "O–H* + SiMe₂(nBu)(NMe₂) → O–SiMe₂(nBu)* + HNMe₂", "sort": "exchange of its NMe₂ with the face's O–H", "lengths_at_its_top_Å": {"O–H, parting": 1.95, "H–N, forming": 1.03, "Si–O, forming": 2.43}, "barrier_eV": {"r²SCAN+rVV10": 1.09, "rev-vdW-DF2": 0.92, "optB88-vdW": 1.02, "HSE06-D3(BJ)": 1.21, "ωB97M-V": 1.26, "spread": "0.34 eV (31%)"}, "desorption_barrier_of_the_by_product_eV": {"r²SCAN+rVV10": 0.85, "rev-vdW-DF2": 0.83, "optB88-vdW": 0.97, "HSE06-D3(BJ)": 0.93, "ωB97M-V": 0.83, "spread": "0.14 eV (16%)"}, "vibrations": "calculated", "log10_prefactor_per_second_at_250_C": 11.9}, "log10_rate_of_the_fastest_reaction_per_site_per_second": {"r²SCAN+rVV10": [-1.6, -1.7, -1.9], "rev-vdW-DF2": [-2.9, -3.0, -3.1], "optB88-vdW": [-0.6, -0.1, -0.7], "HSE06-D3(BJ)": [-2.9, -1.2, -1.6], "ωB97M-V": [-3.4, -1.5, -1.7], "spread": [2.8, 2.9, 2.4]}, "other_reactions": [{"equation": "SiMe₂(nBu)(NMe₂) → SiMe₂(nBu)* + NMe₂*", "notes_on_the_results": {"doubts": ["At 250 °C its product mostly falls back.", "A path with a saddle 0.21 eV lower was passed over, for its poorer product or its other stages."]}}], "notes_on_the_results": {"doubts": ["The bound molecule comes within 2.4 Å of its periodic image, so its energy includes that contact."]}}}, "inhibitor_layers": {"Ru(0001)": {"form": "a layer of SiC₈H₂₀N from SiMe₂(nBu)(NMe₂), held by C–Ru and N–Ru bonds (SiMe₂(nBu)(NMe₂) → SiC₈H₂₀N* + ½ H₂)", "molecules_in_the_cell": 3, "molecules_per_nm2": 1.9, "height_Å": 7.3, "bonds_to_the_face": {"C–Ru": {"for_each_molecule": 2.7, "mean_Å": 2.29}, "N–Ru": {"for_each_molecule": 1.0, "mean_Å": 2.35}}, "share_of_the_face_hidden_from_above": 0.91, "widest_opening_from_above_Å": 1.8, "widest_opening_with_one_missing_Å": 4.4, "energy_of_adding_the_first_eV": {"r²SCAN+rVV10": -1.97, "rev-vdW-DF2": -1.59, "optB88-vdW": -1.58, "spread": "0.39 eV (20%)"}, "loss_by_heat": {"equation": "C₈H₂₀NSi* → CH₂* + C₇H₁₈NSi*", "doubts": ["Only the scission of one of each molecule's Si–C bonds was searched. Its other bonds may part far sooner.", "Some of these results are doubtful; see the notes after them."], "top_eV": {"r²SCAN+rVV10": 0.27, "rev-vdW-DF2": 0.26, "optB88-vdW": 0.34, "spread": "0.08 eV (30%)"}, "reaction_energy_eV": {"r²SCAN+rVV10": -0.33, "rev-vdW-DF2": -0.25, "optB88-vdW": -0.1, "spread": "0.23 eV (70%)"}, "vibrations": "calculated and estimated", "log10_rate_of_crossing_its_top_per_molecule_per_second": {"r²SCAN+rVV10": [9.7, 10.2, 10.6], "rev-vdW-DF2": [9.8, 10.3, 10.7], "optB88-vdW": [8.8, 9.6, 10.1], "spread": [1.0, 0.7, 0.6]}, "notes_on_the_results": {"doubts": ["By r²SCAN+rVV10 at 250 °C its product mostly falls back, so its rate of crossing is an upper limit on its decomposing by this path.", "In C₈H₂₀NSi* → CH₂* + C₇H₁₈NSi* nothing was followed to the gas. Its products lie where the path ended, which may be far above their lowest places. So the molecule may decompose nearly as fast as it crosses that top."]}}, "loss_by_H₂O": {"equation": "C₈H₂₀NSi* + H₂O → SiMe₂(nBu)(NMe₂) + OH*", "doubts": ["Some of these results are doubtful; see the notes after them."], "top_eV": {"r²SCAN+rVV10": 0.49, "rev-vdW-DF2": 0.63, "optB88-vdW": 0.53, "spread": "0.14 eV (29%)"}, "reaction_energy_with_the_by_product_in_the_gas_eV": {"r²SCAN+rVV10": 0.99, "rev-vdW-DF2": 0.85, "optB88-vdW": 0.94, "spread": "0.14 eV (14%)"}, "vibrations": "calculated", "log10_rate_per_molecule_per_second": {"r²SCAN+rVV10": [-2.8, -1.7, -0.9], "rev-vdW-DF2": [-4.3, -3.0, -2.1], "optB88-vdW": [-3.2, -2.1, -1.3], "spread": [1.5, 1.3, 1.2]}, "notes_on_the_results": {"doubts": ["The layer is crowded, in that its weakest molecule gains 0.8 eV less than a lone one in r²SCAN+rVV10. Any one molecule's loss can relieve that, so a fast loss may only thin the layer."]}}}, "HfO₂": {"form": "a layer of SiC₆H₁₅ from SiMe₂(nBu)(NMe₂), held by Si–O bonds, in place of some of the face's H (SiMe₂(nBu)(NMe₂) + H* → SiC₆H₁₅* + C₂H₇N)", "molecules_in_the_cell": 3, "molecules_per_nm2": 2.5, "height_Å": 4.6, "bonds_to_the_face": {"Si–O": {"for_each_molecule": 1.0, "mean_Å": 1.64}}, "share_of_the_face_hidden_from_above": 0.96, "widest_opening_from_above_Å": 1.1, "widest_opening_with_one_missing_Å": 4.2, "face's_protons_left_in_the_cell": {"O–H": 5}, "energy_of_adding_the_first_eV": {"r²SCAN+rVV10": -1.43, "rev-vdW-DF2": -1.23, "optB88-vdW": -1.47, "HSE06-D3(BJ)": -1.57, "ωB97M-V": -1.49, "spread": "0.34 eV (24%)"}, "loss_by_heat": {"equation": "C₆H₁₅OSi* + H* → C₆H₁₆OSi", "doubts": ["Some of these results are doubtful; see the notes after them."], "top_eV": {"r²SCAN+rVV10": 0.45, "rev-vdW-DF2": 0.39, "optB88-vdW": 0.4, "HSE06-D3(BJ)": 0.47, "ωB97M-V": 0.52, "spread": "0.13 eV (29%)"}, "note": "In r²SCAN+rVV10 its top is crossed far faster than this, and the rate is set by the escape of what leaves.", "reaction_energy_with_the_by_product_adsorbed_eV": {"r²SCAN+rVV10": 0.27, "rev-vdW-DF2": 0.2, "optB88-vdW": 0.18, "HSE06-D3(BJ)": 0.29, "ωB97M-V": 0.25, "spread": "0.11 eV (41%)"}, "reaction_energy_with_the_by_product_in_the_gas_eV": {"r²SCAN+rVV10": 1.75, "rev-vdW-DF2": 1.39, "optB88-vdW": 1.76, "HSE06-D3(BJ)": 1.87, "ωB97M-V": 1.87, "spread": "0.48 eV (27%)"}, "vibrations": "calculated", "log10_rate_per_molecule_per_second": {"r²SCAN+rVV10": [0.9, 4.7, 7.3], "rev-vdW-DF2": [5.1, 8.1, 10.1], "optB88-vdW": [0.8, 4.6, 7.2], "HSE06-D3(BJ)": [-0.5, 3.6, 6.3], "ωB97M-V": [-0.5, 3.6, 6.3], "spread": [5.6, 4.5, 3.8]}, "notes_on_the_results": {"doubts": ["On its path the molecule comes near its periodic image, so the values include that contact.", "The layer is crowded, in that its weakest molecule gains 0.5 eV less than a lone one in r²SCAN+rVV10. Any one molecule's loss can relieve that, so a fast loss may only thin the layer."]}}, "loss_by_H₂O": {"equation": "C₆H₁₅OSi* + H₂O → C₆H₁₆OSi + OH*", "doubts": ["Some of these results are doubtful; see the notes after them."], "top_eV": {"r²SCAN+rVV10": -0.37, "rev-vdW-DF2": -0.31, "optB88-vdW": -0.33, "HSE06-D3(BJ)": -0.27, "ωB97M-V": -0.25, "spread": "0.12 eV (32%)"}, "note": "In r²SCAN+rVV10 its top is crossed far faster than this, and the rate is set by the escape of what leaves.", "reaction_energy_with_the_by_product_adsorbed_eV": {"r²SCAN+rVV10": -0.49, "rev-vdW-DF2": -0.43, "optB88-vdW": -0.47, "HSE06-D3(BJ)": -0.42, "ωB97M-V": -0.46, "spread": "0.07 eV (14%)"}, "reaction_energy_with_the_by_product_in_the_gas_eV": {"r²SCAN+rVV10": 0.69, "rev-vdW-DF2": 0.56, "optB88-vdW": 0.87, "HSE06-D3(BJ)": 0.86, "ωB97M-V": 0.87, "spread": "0.31 eV (45%)"}, "vibrations": "calculated", "log10_rate_per_molecule_per_second": {"r²SCAN+rVV10": [0.0, 2.6, 3.6], "rev-vdW-DF2": [2.6, 3.8, 4.3], "optB88-vdW": [-1.3, 0.8, 2.1], "HSE06-D3(BJ)": [-0.9, 1.0, 2.2], "ωB97M-V": [-1.8, 0.8, 2.1], "spread": [4.4, 3.0, 2.2]}, "notes_on_the_results": {"doubts": ["On its path the molecule comes near its periodic image, so the values include that contact.", "The layer is crowded, in that its weakest molecule gains 0.5 eV less than a lone one in r²SCAN+rVV10. Any one molecule's loss can relieve that, so a fast loss may only thin the layer."]}}}}, "precursor_on_a_full_layer": {"HfO₂": {"note": "These take the layer as given, though r²SCAN+rVV10 doesn't show it to stay at 150 or 250 or 350 °C.", "cell": "1.19 nm², with 168 atoms in the slab and its layer, 1×1 k-points and a cutoff of 540 eV", "not_searched": ["The clean face's reaction Hf(NMe₂)₄ → Hf(NMe₂)₃* + NMe₂* wasn't searched here."], "whole_molecule": {"held_by": "no bond or hydrogen bond, going by distances", "shortest_distances_Å": {"its H to an inhibitor's H": 2.13}, "height_of_its_Hf_above_the_undisturbed_layer's_highest_heavy_atom_Å": 0.9, "bader_charge_of_the_bound_molecule_e": 0.01, "binding_energy_eV": {"r²SCAN+rVV10": -0.74, "rev-vdW-DF2": -0.7, "optB88-vdW": -1.08, "HSE06-D3(BJ)": -0.84, "ωB97M-V": -0.85, "spread": "0.38 eV (51%)"}, "vibrations": "estimated", "desorption": {"log10_rate_constant_per_second": {"r²SCAN+rVV10": [11.7, "at once", "at once"], "rev-vdW-DF2": [12.1, "at once", "at once"], "optB88-vdW": [7.6, 9.8, 11.3], "HSE06-D3(BJ)": [10.4, 12.1, "at once"], "ωB97M-V": [10.3, 12.0, "at once"], "spread": [4.5, null, null]}}}, "fastest_reaction_by_r²SCAN+rVV10_at_250_C": {"equation": "Hf(NMe₂)₄ → HfC₈H₂₄N₄(H)*, with what it took from the face in brackets", "doubts": ["Some of these results are doubtful; see the notes after them."], "sort": "a reaction in which the face's O–H bond parts", "lengths_at_its_top_Å": {"O–H, parting": 1.26, "N–H, forming": 1.29}, "barrier_eV": {"r²SCAN+rVV10": 1.33, "rev-vdW-DF2": 1.45, "optB88-vdW": 1.4, "HSE06-D3(BJ)": 1.51, "ωB97M-V": 1.35, "spread": "0.18 eV (14%)"}, "top_eV": {"r²SCAN+rVV10": 0.6, "rev-vdW-DF2": 0.75, "optB88-vdW": 0.32, "HSE06-D3(BJ)": 0.67, "ωB97M-V": 0.5, "spread": "0.43 eV (72%)"}, "vibrations": "estimated", "log10_prefactor_per_second_at_250_C": 9.5, "notes_on_the_results": {"doubts": ["By r²SCAN+rVV10 at 250 °C its product mostly falls back, so its rate rests on the assumed further step, and would be higher if that is quicker.", "Its product has a HfC₈H₂₅N₄ with no bond to the face or the layer. Whether that would stay wasn't calculated.", "Other bonds changed too, or an inhibitor was pushed up, and the energies include that."]}}, "log10_rate_of_the_fastest_reaction_per_site_per_second": {"r²SCAN+rVV10": [-18.6, -18.5, -18.4], "rev-vdW-DF2": [-19.5, -19.2, -19.0], "optB88-vdW": [-14.2, -15.0, -15.4], "HSE06-D3(BJ)": [-19.0, -18.8, -18.6], "ωB97M-V": [-17.2, -17.4, -17.4], "spread": [5.3, 4.2, 3.6]}, "other_reactions": [{"equation": "O–H* + Hf(NMe₂)₄ → O–Hf(NMe₂)₃* + HNMe₂", "doubts": ["Some of these results are doubtful; see the notes after them."], "r²SCAN+rVV10": {"reaction_energy_with_the_by_product_in_the_gas_eV": 0.71}, "notes_on_the_results": {"doubts": ["Its saddle wasn't followed down to the reactants and the products.", "The search drew one of the face's own O atoms 2.2 Å up, and the energies include that. No barrier to that was calculated.", "The search drew one of the face's own O atoms 2.2 Å up in the products, and the energies include that. No barrier to that was calculated.", "Other bonds changed too, or an inhibitor was pushed up, and the energies include that."]}}]}}, "precursor_on_a_layer_with_one_molecule_missing": {"Ru(0001)": {"note": "These take the layer as given, though r²SCAN+rVV10 doesn't show it to stay at 150 or 250 or 350 °C.", "cell": "1.57 nm², with 160 atoms in the slab and its layer, 2×2 k-points and a cutoff of 510 eV", "doubts": ["Some of these results are doubtful; see the notes after them."], "not_searched": ["The products of scission of its Hf–NMe₂ bond didn't keep their bonds as DFT relaxed them."], "whole_molecule": {"held_by": "bonding of its Hf to the face's Ru and bonding of its N to the face's Ru", "shortest_distances_Å": {"its N to the face's Ru": 2.17, "its Hf to the face's Ru": 2.76}, "height_of_its_Hf_above_the_undisturbed_layer's_highest_heavy_atom_Å": -4.5, "bader_charge_of_the_bound_molecule_e": -0.03, "binding_energy_eV": {"r²SCAN+rVV10": -2.38, "rev-vdW-DF2": -1.76, "optB88-vdW": -1.99, "spread": "0.62 eV (26%)"}, "vibrations": "estimated", "desorption": {"log10_prefactor_per_second_at_250_C": 24.7, "log10_rate_constant_per_second": {"r²SCAN+rVV10": [-3.5, 1.9, 5.6], "rev-vdW-DF2": [3.9, 7.9, 10.6], "optB88-vdW": [1.2, 5.7, 8.8], "spread": [7.4, 6.0, 5.0]}}}, "fastest_reaction_by_r²SCAN+rVV10_at_250_C": {"equation": "Hf(NMe₂)₄ → C₈H₂₃HfN₄* + H*, by C–H scission", "doubts": ["Its way in between the inhibitors wasn't followed all the way from the gas, and may have a higher point.", "Its product was made from a whole precursor that had reached the metal, by moving one H atom, and no path to that form was searched. Its top was started from the clean face's saddle, set where that product lies.", "Some of these results are doubtful; see the notes after them."], "sort": "scission of one of its C–H bonds", "lengths_at_its_top_Å": {"C–H, parting": 1.51}, "barrier_eV": {"r²SCAN+rVV10": 0.21, "rev-vdW-DF2": 0.25, "optB88-vdW": 0.37, "spread": "0.16 eV (76%)"}, "reaction_energy_eV": {"r²SCAN+rVV10": -2.88, "rev-vdW-DF2": -2.22, "optB88-vdW": -2.3, "spread": "0.66 eV (23%)"}, "vibrations": "estimated", "log10_prefactor_per_second_at_250_C": 13.1, "notes_on_the_results": {"doubts": ["Its saddle wasn't followed down to the reactants and the products.", "The search moved inhibitors by up to 2.9 Å across the face, and the energies include that. No barrier to those moves was calculated, so the layer may block more than this shows."]}}, "log10_rate_of_the_fastest_reaction_per_site_per_second": {"r²SCAN+rVV10": [4.1, 4.1, 4.0], "rev-vdW-DF2": [4.1, 4.1, 3.9], "optB88-vdW": [4.1, 4.1, 4.0], "spread": [0.0, 0.0, 0.1]}, "notes_on_the_results": {"doubts": ["The search moved inhibitors by up to 2.9 Å across the face, and the energies include that. No barrier to those moves was calculated, so the layer may block more than this shows."]}}}, "comparison": {"about": "These are calculated steps on ideal slabs, and no forecast of whether or where a film grows, even where the methods agree. A rule that we built on such steps called 22 of 50 published cases of selective deposition rightly (44%), where always saying “no selectivity” gets 25. What follows comes from the same states as the rates above. The precursor's uptake is how often an empty site gains it for at least a second. Where the bound molecule stays that long, every collision is assumed to count, less any that a calculated saddle before that state turns back. Otherwise it's the collisions times the chance of its likeliest reaction that leaves its central atom there. It has a range where a product can fall back or carry that atom off, or where the whole molecule, if it ignored its neighbours, would fill most sites but leaves within a second, as the further step that uses that state up takes a second or no time. Where r²SCAN+rVV10 has a by-product leave within that second, its calculated exit is the further step, and gives no range. By our own criterion the inhibitor stays where a lone molecule takes the layer's form within 100 s at 100 Pa, and then can't return to the gas within a second. A form that loses an H to a metal, or an acidic one to a bare metallic nitride's N or a metal's adsorbed O (whose hop to the metal is assumed), stays instead unless it's over 0.2 eV uphill in free energy, with that H adsorbed or gone as H₂ at 0.1 Pa, and always where we lack the H's energy. The layer is then taken to be complete, unless heat removes one of its molecules, or takes one over the top of a scission on a metal (other than a β hydrogen's), within a second, which may only thin it, and the precursor then has no rate. Nor has it where a form that wouldn't last crosses such a top, or loses one of two fragments other than H, sooner than it returns to the gas. Otherwise, where no form stays the surface is taken to be clean, though a few molecules may still break there, and where only another form does, whose layer wasn't calculated, the precursor has no rate. A layer is full by our own cut-off on what a further molecule gains, and a missing molecule's site is as it was before the inhibitor came. Further bonds, cross-links and reactions of a molecule's leftover ligands are left out, and only a few sorts of loss were searched. A form that has given off a by-product is assumed not to return, though on a hydroxylated oxide it might, by taking a neighbouring OH's proton.", "the_inhibitor's_fate": {"Ru(0001)": {"note": "These leave out a possible way of decomposing, which wasn't searched.", "r²SCAN+rVV10": ["thins or decomposes", "thins or decomposes", "thins or decomposes"], "rev-vdW-DF2": ["thins or decomposes", "thins or decomposes", "thins or decomposes"], "optB88-vdW": ["thins or decomposes", "thins or decomposes", "thins or decomposes"]}, "HfO₂": {"r²SCAN+rVV10": ["thins or decomposes", "thins or decomposes", "thins or decomposes"], "rev-vdW-DF2": ["reacts too slowly to stay", "reacts too slowly to stay", "reacts too slowly to stay"], "optB88-vdW": ["thins or decomposes", "thins or decomposes", "thins or decomposes"], "HSE06-D3(BJ)": ["reacts too slowly to stay", "thins or decomposes", "thins or decomposes"], "ωB97M-V": ["reacts too slowly to stay", "thins or decomposes", "thins or decomposes"]}}, "log10_of_the_precursor's_uptake_on_Ru(0001)_over_that_on_HfO₂": {"without the inhibitor": {"r²SCAN+rVV10": [0.0, 0.0, 0.0], "rev-vdW-DF2": [0.0, 0.0, 0.2], "optB88-vdW": [0.0, 0.0, 0.0], "spread": [0.0, 0.0, 0.2]}}, "at_250_C": {"the inhibitor": "By r²SCAN+rVV10, on Ru(0001) the inhibitor thins or decomposes, and on HfO₂ it thins or decomposes. On Ru(0001) heat breaks up a better-held molecule of the layer in very roughly 10^-10 s (C₈H₂₀NSi* → CH₂* + C₇H₁₈NSi*, -0.3 eV), though its fragments may rejoin. What that leaves can differ from the calculated gap. On Ru(0001) H₂O removes a better-held molecule of the layer in about 10^2 s (C₈H₂₀NSi* + H₂O → SiMe₂(nBu)(NMe₂) + OH*, +1.0 eV), which may only thin it, as it's crowded. What that leaves can differ from the calculated gap. On HfO₂ heat removes a better-held molecule of the layer in very roughly 10^-5 s (C₆H₁₅OSi* + H* → C₆H₁₆OSi, +1.7 eV), which may only thin it, as it's crowded. What that leaves can differ from the calculated gap. On HfO₂ H₂O removes a better-held molecule of the layer in very roughly 10^-3 s (C₆H₁₅OSi* + H₂O → C₆H₁₆OSi + OH*, +0.7 eV), which may only thin it, as it's crowded. What that leaves can differ from the calculated gap. By rev-vdW-DF2, on HfO₂ it reacts too slowly to stay.", "without the inhibitor": "By r²SCAN+rVV10, on Ru(0001) the precursor binds by 4.0 eV and stays, and is assumed to be taken up at every collision, which is an upper limit, as any barrier on its way in is left out. On HfO₂ the precursor is taken up by reacting (O–H* + Hf(NMe₂)₄ → O–Hf(NMe₂)₃* + HNMe₂), at about 10^4 s⁻¹. Its calculated uptake is within tenfold on the two by all 3 methods. It's over 1 s⁻¹ on both by all 3 methods."}}}